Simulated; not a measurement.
{"formula": "CsPuSeS", "space_group": "R3m", "property": "relaxed structure and formation energy", "method": {"name": "r²SCAN+rVV10", "program": "dft", "known_error": "On compounds of Pa to Cm in our tests, with or without rVV10, it missed over 50 measured formation enthalpies by 0.07 to 0.08 eV per atom and 147 volumes by 2.2% on average."}, "notes": ["A learned potential took the relaxation's first steps, and DFT finished it. No distortion of lower symmetry was looked for, except any that an order of spins or orbitals brings, so the crystal may be unstable against one.", "The values with spin–orbit coupling rest on a further run, with no atom moved and the spins started along c. All the others leave it out. With Pa to Cm we haven't tested the coupling's effect on the formation energy against measurement, and it can differ much between functionals and between programs.", "The hull is built from a list of measured and predicted phases of these elements, in the same method. Most of those were relaxed by a learned potential and then loosely by DFT, which in a few left the potential's cell as it was.", "In our tests the cohesive energies of Th to Cm missed by up to 1 eV per atom.", "The density takes Pu's mass number as 244.", "Our list of phases has no other structure of this formula, so none was compared.", "A partly filled 5f shell has several states in r²SCAN, and a calculation can end in one that is up to 0.1 eV per atom above the lowest, with another gap and another ranking of the magnetic orders.", "The moments on plutonium are the spins alone, without the orbital moment, which opposes the spin and is usually as large or larger. The real moments on plutonium, and their order, may be quite different, or they may vanish. With five 5f electrons plutonium's real moment is about 1 μB at most, and with six it is zero, so a larger spin here doesn't mean a larger real moment.", "Plutonium has no stable isotope, so this crystal is radioactive.", "r²SCAN+rVV10 can choose the wrong magnetic order, or give one to a crystal that really has none."], "caution": "Some of these results are doubtful; see the notes after them.", "structure": {"cell": {"a": 4.241, "c": 24.625}, "sites": [["Cs", "3a", 0, 0, 0], ["Pu", "3a", 0, 0, 0.1635], ["Se", "3a", 0, 0, 0.5629], ["S", "3a", 0, 0, 0.7723]], "relaxed_in": "r²SCAN+rVV10", "before_relaxation": {"source": "a calculated one from the Alexandria database", "space_group": "R3m", "cell": {"a": 4.232, "c": 24.826}, "sites": [["Cs", "3a", 0, 0, 0], ["Pu", "3a", 0, 0, 0.1637], ["Se", "3a", 0, 0, 0.562], ["S", "3a", 0, 0, 0.7745]]}}, "values": {"formation_energy_eV_per_atom": -1.868, "energy_above_hull_meV_per_atom": 25, "cohesive_energy_eV_per_atom": 4.43, "band_gap_eV": 0.38, "gap_is_direct": false, "least_direct_gap_eV": 0.79, "density_g_per_cm3": 6.34, "volume_Å3_per_atom": 31.96, "magnetic_order": "ferromagnetic", "kind_of_order_is_decided_in_this_method": false, "net_moment_μB_per_formula_unit": 5.0, "formation_energy_with_spin_orbit_eV_per_atom": -1.849, "band_gap_with_spin_orbit_eV": 0.42, "dimensions_of_bonding": 3, "is_polar": true, "nearest_neighbours_Å": {"Pu–S": 2.83, "Pu–Se": 2.94, "Cs–Se": 3.54}, "neighbours": {"Cs": "3 Se at 3.54 Å and 3 S at 3.57 Å [CsSe₃S₃ trigonal prism]", "Pu": "3 S at 2.83 Å and 3 Se at 2.94 Å [PuS₃Se₃ octahedron, angles 85 to 97°]", "Se": "3 Pu at 2.94 Å and 3 Cs at 3.54 Å", "S": "3 Pu at 2.83 Å and 3 Cs at 3.57 Å"}, "lowest_mixture_of_other_formulas": [{"formula": "CsPuS2", "space_group": "R-3m", "share_of_atoms": 0.5, "formation_energy_eV_per_atom": -1.953, "structure_is_by_analogy": true}, {"formula": "CsPuSe2", "space_group": "P6_3/mmc", "share_of_atoms": 0.5, "formation_energy_eV_per_atom": -1.832, "structure_is_from": "Alexandria"}], "energy_above_that_mixture_meV_per_atom": 25}, "notes_on_the_results": {"notes": ["Through its 3 Se and 3 S, Pu shares edges with 6 Pu. That count leaves out Cs.", "The formation energy is relative to bcc Cs, distorted δ-Pu (not its usual form, antiferromagnetic in r²SCAN+rVV10, unlike the real metal), trigonal Se and orthorhombic S₈.", "The magnetic order is undecided, since the lowest states are too close to rank with confidence.", "A distortion to a lower symmetry strains the crystal by up to 0.8%, which is averaged out in the structure that is given.", "The band gap is indirect, from the zone-boundary point k = (0, 0, 1.5) to the zone-boundary point k = (0, 0.5, 1). Both edges of the gap belong to the majority spin. The least direct gap within one spin lies at the zone-boundary point k = (0, 0.5, 1). r²SCAN puts the filled 5f levels of plutonium too high and the empty ones too low, so the real gap may be much wider than r²SCAN's. Here k is in the reciprocal axes of the conventional cell."]}, "run_times": {"relaxation_and_ground_state": ["The learned potential PET-OMat, first guess at the structure, which DFT may not use (4 atoms): 9 s on 4 vCPUs (Intel Xeon).", "r²SCAN+rVV10 single point, 13 runs (spin-polarised): from 22 s (4 atoms, 196 k-points, light settings) to 5.0 min (8 atoms, 196 k-points, light settings) on 4 vCPUs (Intel Xeon), summing to 16 min.", "r²SCAN+rVV10 single point, 11 runs (spin-polarised): from 11 s (8 atoms, 100 k-points, light settings) to 4.3 min (16 atoms, 72 k-points) on 16 vCPUs, summing to 9.1 min.", "r²SCAN+rVV10 relaxation, 5 runs (spin-polarised): from 71 s (4 atoms, 392 k-points, 5 steps) to 10 min (16 atoms, 36 k-points, 5 steps) on 16 vCPUs (Intel Xeon), summing to 19 min.", "r²SCAN+rVV10 relaxation, with its SCF unconverged (16 atoms, 36 k-points, spin-polarised): 2.6 min on 16 vCPUs (Intel Xeon).", "r²SCAN+rVV10 single point with band energies, 2 runs (4 atoms, 288 k-points, spin-polarised): 40 s (bands at 43 k-points) and 58 s (bands at 287 k-points) on 16 vCPUs (Intel Xeon).", "r²SCAN+rVV10 single point with band energies (4 atoms, 100 k-points, bands at 17 k-points, spin-polarised): 50 s on 4 vCPUs (Intel Xeon).", "r²SCAN+rVV10+SOC single point with band energies (4 atoms, 100 k-points, bands at 17 k-points): 78 s on 16 vCPUs (Intel Xeon).", "Together these used 10 vCPU-hours."]}}